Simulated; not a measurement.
{"formula": "CsWBr6", "space_group": "C2/c", "property": "magnetic ground state among collinear orders", "method": {"name": "r²SCAN+U+rVV10 (U = 3 eV on W)", "program": "dft", "known_error": "On oxides and halides with a U in our tests, it told rightly whether a magnet has a net moment or is an antiferromagnet in 158 of 184, missed measured ordered moments by 0.3 μB on average, and gave an order to 10 of 11 that really have none. Its competing phases and elements may have used any of our builds. Put on one zero, their energies agreed within 0.13 meV per atom in nine of ten, but about one magnetic run in fifty ended in another state."}, "notes": ["The moments are spins alone, and a site's is that within a sphere whose radius is about 0.4 of its atom's shortest bond. That holds only a third to three quarters of a 4d or 5d ion's spin.", "The values with spin–orbit coupling rest on a further run, with no atom moved and the spins started along c. All the others leave it out.", "The magnetic orders were compared without spin–orbit coupling, which is strong on W, and can change which is lowest."], "caution": "Some of these results are doubtful; see the notes after them.", "values": {"magnetic_order": "antiferromagnetic", "kind_of_order_is_decided_in_this_method": false, "net_moment_μB_per_formula_unit": 0.0, "site_moments_μB": {"W": [0.76, -0.76]}, "with_spin_orbit": {"sizes_of_spin_moments_μB": {"W": 0.74}}, "without_it_on_the_same_k_points": {"sizes_of_spin_moments_μB": {"W": 0.76}}, "list_of_orders": [{"order": "the ground state's order (spins opposed in none of the W–W pairs at 6.56 Å, none at 7.06 Å and all at 7.19 Å)", "energy_meV_per_magnetic_atom": -0.4}, {"order": "spins opposed in none of the W–W pairs at 6.56 Å, none at 7.06 Å and half at 7.19 Å", "energy_meV_per_magnetic_atom": -0.2}, {"order": "spins opposed in none of the W–W pairs at 6.56 Å, all at 7.06 Å and all at 7.19 Å", "energy_meV_per_magnetic_atom": -0.1}, {"order": "spins opposed in none of the W–W pairs at 6.56 Å, all at 7.06 Å and half at 7.19 Å", "energy_meV_per_magnetic_atom": 0.0}, {"order": "parallel spins", "energy_meV_per_magnetic_atom": 0}, {"order": "spins opposed in all of the W–W pairs at 6.56 Å, half at 7.06 Å and half at 7.19 Å", "energy_meV_per_magnetic_atom": 0.5}]}, "structure": {"cell": {"a": 12.507, "b": 6.564, "c": 12.803, "beta": 101.48}, "sites": [["Cs", "4e", 0, 0.096, 0.25], ["W", "4c", 0.25, 0.25, 0], ["Br", "8f", 0.0773, 0.3985, 0.8971], ["Br", "8f", 0.1495, 0.0633, 0.5367], ["Br", "8f", 0.2128, 0.4138, 0.1669]], "relaxed_in": "r²SCAN+U+rVV10 (U = 3 eV on W)", "starting_structure": "a calculated one from the Alexandria database"}, "ground_state": {"method": "r²SCAN+U+rVV10", "program": "dft", "energy_above_hull_meV_per_atom": 3}, "notes_on_the_results": {"notes": ["By their coarse meshes of k-points, the list's energies can be several meV off.", "The lowest orders that were compared lie within 1 meV per magnetic atom of each other, so in this method the crystal would order only below about 10 K, if at all, unless other pairs of spins couple more strongly.", "The magnetic order is undecided, since the lowest states are too close to rank with confidence. One of them has a net moment of 1.0 μB per formula unit, and the values are for another. Spins are parallel out to 7.06 Å, and opposed in all of the W–W pairs at 7.19 Å and in all at 8.01 Å. The spins form alternating (001) layers, 6.3 Å apart. With its spins parallel, the net moment is 1.00 μB per formula unit, which counts the spin outside the spheres too.", "This is the lowest state found from nine collinear starts. The list's distances and energies, per W, are from rougher runs with fewer k-points, on the structure relaxed from parallel spins. With the full k-points, and relaxed only where that promised a gain, this state lies 0.4 meV per W below parallel spins. Relaxing this order promised next to no gain, so its structure is the one to which the parallel start relaxed. The gap depends on the order: in r²SCAN+U+rVV10 and on the same k-points, another state, with a net moment of 1.0 μB per formula unit, has a gap that is 0.21 eV narrower. In the rougher runs, an opposed order at −0.1 meV per W has a gap in r²SCAN+U+rVV10 that is 0.27 eV wider than parallel spins'. The list leaves out further states, from +0.1 up.", "The electrons with a U may settle in several states, and this is the lowest that a search found in this cell.", "The gap in r²SCAN+U+rVV10 may be too narrow, but a U on Mo or W can also open a gap in a crystal that is really a metal."]}}